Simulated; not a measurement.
{"formula": "BaAg2SiS4", "space_group": "I222", "property": "Pockels effect", "method": {"name": "r²SCAN perturbation theory for χ⁽²⁾, the Raman tensors, the Born charges and the vibrations at Γ, in a clamped cell at 0 K and at low optical frequency", "program": "The DFT code, with our own scripts for combining those by Veithen, Gonze and Ghosez's formula", "known_error": "In our tests on three crystals whose gaps in r²SCAN are under 1.5 eV, CdSe's r was 0.9 times the measured one, GaAs's 1.4 times, and CuCl's had the wrong sign."}, "notes": ["r is in Voigt's notation, with x, y and z along a, b and c. Symmetry gives the entries that aren't listed, and all change sign in the inverted crystal.", "Each largest value is over all polarisations of the light and directions of the field. The field's sense, which isn't given, is the one that makes r positive, and its parts' signs follow that.", "A field E changes the refractive index n by −n³rE/2.", "The remaining notes are on the crystal's structure and ground state.", "r²SCAN puts Cu's and Ag's filled d levels too high, so such a compound's gap is typically 0.6 to 1.1 eV too narrow, and can close."], "values": {"largest_r_pm_per_V": 3.33, "largest_n3r_pm_per_V": 43.7, "largest_n3r_over_the_permittivity_along_the_field_pm_per_V": 3.86, "of_the_largest_r": {"light_polarised": "at θ = 48° from z and φ = 30° from x", "field": "at θ = 72° from z and φ = 64° from x", "electrons_part_pm_per_V": 0.85, "ions_part_pm_per_V": 2.48, "clamped_permittivity_along_the_field": 12.4, "vibrations_that_give_most": [{"frequency_cm-1": 82, "part_pm_per_V": 0.7, "kinetic_energy": "65% on Ag, 21% on S and 12% on Ba"}, {"frequency_cm-1": 120, "part_pm_per_V": 0.63, "kinetic_energy": "38% on S, 27% on Ag, 19% on Ba and 17% on Si"}, {"frequency_cm-1": 62, "part_pm_per_V": 0.38, "kinetic_energy": "71% on Ag, 14% on Ba and 13% on S"}]}, "of_the_largest_n3r_over_the_permittivity": {"light_polarised": "at θ = 54° from z and φ = 47° from x", "field": "at θ = 59° from z and φ = 32° from x", "refractive_index": 2.364, "r_pm_per_V": 3.12, "electrons_part_pm_per_V": 0.88, "ions_part_pm_per_V": 2.24, "clamped_permittivity_along_the_field": 10.7, "vibrations_that_give_most": [{"frequency_cm-1": 62, "part_pm_per_V": 0.92, "kinetic_energy": "71% on Ag, 14% on Ba and 13% on S"}, {"frequency_cm-1": 274, "part_pm_per_V": 0.29, "kinetic_energy": "85% on S"}]}, "r_pm_per_V": {"r52": 3.29, "r41": 2.83, "r63": 2.15}, "electrons_parts_pm_per_V": {"r52": 0.79, "r41": 0.81, "r63": 0.71}, "ions_parts_pm_per_V": {"r52": 2.5, "r41": 2.02, "r63": 1.44}, "refractive_indices_for_light_polarised": {"along a": 2.44, "along b": 2.397, "along c": 2.274}}, "structure": {"cell": {"a": 6.692, "b": 6.915, "c": 8.014}, "sites": [["Ag", "4i", 0, 0, 0.2962], ["Ba", "2b", 0.5, 0, 0], ["Si", "2d", 0, 0.5, 0], ["S", "8k", 0.1831, 0.3179, 0.151]], "relaxed_in": "r²SCAN", "starting_structure": "a calculated one, made by putting other elements into a structure from the Materials Project or the Crystallography Open Database and relaxing it with the learned potential PET-OMat"}, "ground_state": {"method": "r²SCAN", "program": "dft", "energy_above_hull_meV_per_atom": 0, "magnetic_order": "none"}, "notes_on_the_results": {"notes": ["The electrons' response keeps r²SCAN's own gap, which is about 1.4 eV on its k-mesh, though a mesh can miss the band edges. The cell is clamped, as above its acoustic resonances, so the part that a piezoelectric strain adds is left out.", "The product n³r is largest for about the same light and field as r."]}, "run_times": {"this_property": ["r²SCAN DFPT Raman tensors and χ⁽²⁾ with their ground state (8 atoms, 4×4×4 k-mesh, 6×6×6 k-mesh for the density and further k-points of its own for the field's response): 3.5 min on 16 vCPUs (Intel Xeon).", "r²SCAN DFPT Γ-point phonons, permittivity and Born charges with their ground state (8 atoms, 96 k-points, further k-points of its own for the field's response): 18 s on 16 vCPUs (AMD EPYC 9R45).", "Together these used 61 vCPU-minutes."]}}